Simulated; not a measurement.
{"formula": "NH4OCN", "space_group": "P4/nmm", "property": "refractive index and optical absorption", "method": {"name": "r²SCAN+rVV10 by independent particles, moved to HSE06's gap, without excitons, local fields, phonons or spin–orbit coupling", "program": "dft", "known_error": "In our tests on three crystals of molecules or rare-gas atoms the refractive index was 6 to 9% too high, partly because their relaxed cells are denser than the measured ones."}, "notes": ["Local fields, which are strong in a molecule or a molecular ion, would lower the index most along its bonds, and can halve the birefringence, though they hardly changed a carbonate's.", "The onsets rest on HSE06's gap, which is too narrow in such crystals, and leave out excitons, which lower a real edge and so take back much of that error, or reverse it. In our two tests, that gap lay 0.3 and 0.4 eV above the measured edge of absorption.", "The remaining notes are on the crystal's structure and ground state.", "In a crystal of molecules, the gap in r²SCAN+rVV10 was typically 35 to 45% narrower than by G₀W₀ in our tests."], "structure": {"origin_choice": 2, "cell": {"a": 4.982, "c": 5.537}, "sites": [["C", "2c", 0.25, 0.25, 0.5014], ["H", "8i", 0.25, 0.5808, 0.1081], ["O", "2c", 0.25, 0.25, 0.7175], ["N", "2a", 0.75, 0.25, 0], ["N", "2c", 0.25, 0.25, 0.2851]], "relaxed_in": "r²SCAN+rVV10", "starting_structure": "a calculated one from the Open Quantum Materials Database"}, "values": {"refractive_index_at_long_wavelengths": 1.61, "electronic_permittivity": 2.6, "refractive_index_at_589_nm": 1.63, "refractive_index_at_589_nm_by_polarisation": {"across c": 1.48, "along c": 1.88}, "birefringence_at_long_wavelengths": 0.379, "birefringence_at_589_nm": 0.4, "abbe_number": 53, "onset_of_direct_absorption_at_1_per_μm_eV": 6.99, "onset_above_band_gap_eV": 0.73, "onset_of_direct_absorption_at_10_per_μm_eV": 7.91, "direct_absorption_at_589_nm_per_μm": 0, "efficiency_of_an_ideal_solar_cell_0.5_μm_thick_by_direct_absorption_percent": 0.0}, "ground_state": {"method": "r²SCAN+rVV10", "program": "dft", "energy_above_hull_meV_per_atom": 50, "magnetic_order": "none"}, "notes_on_the_results": {"notes": ["Every transition is moved up by 1.15 eV, which makes the least direct gap 6.40 eV, as in HSE06. The band gap in HSE06 is 6.26 eV, and without phonons nothing is absorbed between the two.", "The transition across r²SCAN+rVV10's least direct gap, at Γ, is forbidden or nearly so: its Kane energy 2|p|²/m is under 0.01 eV. The first transition at that point whose mean Kane energy is 1 eV or more lies 2.78 eV higher.", "Direct absorption that is under 1 per μm, but can still matter in a thick piece, begins at the least direct gap of 6.40 eV.", "Some polarisation reaches 1 per μm at 6.97 eV, and at 7.36 eV all of them do, a spread of 0.39 eV. By axis, it is first reached at 6.97 eV across c and 7.36 eV along c.", "Up to 13 eV, the mean ε₂, smoothed by 0.1 eV, has peaks of 9.3 at 9.3 eV and 2.4 at 12.5 eV.", "The remaining notes are on the crystal's structure and ground state.", "Another structure of this formula, a measured one (COD 1566508) in space group P-42_1m, made of separate CH₄ON₂ molecules, lies 48 meV per atom below the crystal."]}, "run_times": {"this_property": ["HSE06 single point with band energies (16 atoms, 54 k-points, bands at 4 k-points): 12 s on 16 vCPUs (Intel Xeon).", "r²SCAN+rVV10 single point with independent-particle optics (16 atoms, 128 k-points, 61 bands, k·p interpolation between the k-points): 45 s on 4 vCPUs (Intel Xeon).", "r²SCAN+rVV10 single point with independent-particle optics (16 atoms, 128 k-points, 1 k-point for the optics, 26 empty bands): 16 s on 4 vCPUs (Intel Xeon).", "Together these used 7.3 vCPU-minutes."]}}